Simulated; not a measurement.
{"defect": "a vacancy of N", "place": "5.9 Å into the GaN from interface 2, the N face, (000-1), of GaN under SiO₂", "stack": "SiO₂ on the polar faces of GaN", "series": ["the N vacancy in a stack of SiO₂ on the polar faces of GaN, by its depth at interface 2, the N face, (000-1), of GaN under SiO₂"], "model": "The clean cell has 266 atoms and is 11.5 × 11.5 Å in the plane. It repeats 12 Å of GaN and 13 Å of amorphous SiO₂, with no vacuum. In the plane the GaN has r²SCAN's lattice constant (a = 3.184 Å). The film is one small, fully bonded network of about 2.3 g/cm³, which stands in for the glass. Interface 1 has 12 Ga–O bonds to the film. Interface 2 has seven N–Si and four N–Ga bonds to the film, with four Ga atoms in the film beside it. Both faces' bonding was chosen by counting electrons, to fill every bond and to offset the crystal's polarisation. The cell has one threefold Ga atom and three threefold O atoms. The cell is one of 48 networks that were annealed by switching bonds under a model of springs, with six H atoms on chosen sorts of site. The learned potential PET-MAD relaxed the lowest, and r²SCAN chose among eight for a low energy, a clean gap, a small field in the channel and a usual density. The cell was aged until 47 anneals and pushes with PET-MAD proposed nothing that r²SCAN put 0.01 eV lower. r²SCAN then relaxed its atoms and its period. A real interface has many local structures, and this is only one.", "method": "Plane-wave PAW DFT in our DFT code, with waves that fade out about a cutoff of 510 eV and end at 561, the one k-point (¼, ¼, ¼) and 0.01 eV of Gaussian smearing. The meta-GGA r²SCAN and the screened hybrid HSE06 each relaxed all the atoms, at a fixed lattice. The learned potential PET-MAD, which knows no charge, relaxed 86 starts near this site and proposed 28 forms. Rough neutral single points, and then the relaxed states' orbitals, suggested which charges could be stable with the Fermi level between about -0.2 and 3.5 eV on HSE06's scale below. No charge past ±4 was tried, nor past ±2 in a cell that differs from the clean one only by an O atom or an added H. r²SCAN relaxed the likeliest forms, and some that were built by rule, with the charge +3, +2, +1, 0, −1, −2, −3 or −4. In each charge that it held, it also relaxed any new form among the lowest two that another learned potential found from those forms and 32 or more distortions. That search had two rounds, whose starts and forms are counted together, repeats included. The second had more and other distortions, and handed up to twice as many forms to r²SCAN. In the end, in the model of the images, one Gaussian and its dipole were replaced, unless that gave a lower energy, by three Gaussian charges of either sign, at the defect's centre and 4 Å above and below it, which add up to its own and are fitted to the far atoms' potential. The forms were then ranked again. HSE06 relaxed the lowest of them and further starts, with the charge +3, +2, +1, 0, −1 or −2. Each charge's lowest state was then solved again, in every functional, with a free spin and a search for lower electronic states. A charge counts only if it stays at the defect. Its periodic images are removed by this study's own solution of Komsa and Pasquarello's model, with a Gaussian charge and a fitted dipole between layers of calculated permittivity, lined up at the far atoms. As a check, HSE06 relaxed each state again in a cell of twice the area, without that search. A layer's band edges are calculated apart, in the same functional on a k-mesh, and lined up by the potential at its inner atoms. They are the bulk material's, and lack a thin layer's confinement, though a monolayer's are those of the lone sheet. A crystal's have r²SCAN's shift from spin–orbit coupling, which nothing else has, and a glass's lie in the tails of its bands. No energy has vibrations or temperature.", "known_errors": "Against 10 measured levels of dangling bonds at Si and SiC under SiO₂, HSE06 was 0.58 eV off on average (28% of the gap). That failed our check, as it did no better between like cases than predicting no change. On Si its +1/0 levels were on average 0.31 eV too low (28%), and its 0/−1 levels 0.13 eV too high (12%). On SiC those of a C adatom over a second-layer C, which may not be the measured centre, were 2.01 eV too high (62%). On the hollow site, which was tried afterwards, its +1/0 level was 0.43 eV too low (13%), and its 0/−1 level 0.92 eV too high (28%). Against 46 measured levels of main-group defects in bulk crystals, placed in the middle of such stacks' channels, HSE06 gave a value for 43, and was 0.13 eV off on average (7% of the gap). That missed our marks, but beat predicting no change between like cases. Against 24 measured levels of transition metals placed likewise, HSE06 was 0.18 eV off on average (13% of the gap). That passed our check. Against 9 measured levels in insulators, which are less surely assigned, HSE06 gave a value for 7, and was 0.54 eV off on average (8% of the insulator's calculated gap), mostly too low. That missed our marks, but beat predicting no change between like cases. Against 36 measured valence offsets at insulators, HSE06 was 0.73 eV off on average (36% of their size), mostly too low. That missed our marks, but beat predicting no change between like cases. HSE06's isotropic hyperfine couplings were a median of 22% from 9 measured ones. That missed our marks, but beat predicting no change between like cases. This stack's HSE06 barrier for holes from GaN into amorphous SiO₂, at its (0001) face, is 1.16 eV (53%) under the median of 4 laboratories' measurements, which span 1.4 eV. This stack's HSE06 barrier for holes from GaN into amorphous SiO₂, at its (000-1) face, is 1.60 eV (60%) under the median of 2 laboratories' measurements, which span 1.1 eV. This stack's HSE06 barrier for electrons from GaN into amorphous SiO₂, at its (0001) face, is 0.31 eV (11%) over one laboratory's measurement. This stack's HSE06 barrier for electrons from GaN into amorphous SiO₂, at its (000-1) face, is 1.10 eV (52%) over one laboratory's measurement. A 4×4 k-mesh moved r²SCAN's formation energies of seven defects by up to 0.03 eV (about 1%) in a stack on Si that is 12 Å wide, and a Si vacancy's by 0.18 eV (about 5%) in one of 11 Å. The search for forms had one round unless the method says two, and it can miss a lower one, above all in a glass. After one round, a harder search put some charge over 0.1 eV lower in r²SCAN in 18 of 70 random defects, by 0.55 eV on average (19% of those formation energies) and up to 1.3. After two, a third round did so in 8 of 50 others, by 0.47 eV on average (23% of those formation energies) and up to 1.0. A state with fewer than two unpaired electrons had our DFT code's light search for lower electronic states, and its standard one lowered none of 180 such states. In 139 defects, VASP's r²SCAN levels on the same structures differed by 0.02 eV on average (0.8% of the first layer's HSE06 gap).", "conventions": "Edges, levels and orbitals count from each functional's own valence edge of GaN, where that layer comes nearest to the defect. A formation energy has the Fermi level there, and exchanges atoms with N₂ molecules. Atoms keep their numbers in the clean stack. The near atoms' places count from the defect's centre, with z across the layers. Each is at its periodic image nearest that, so a bond may cross the cell's edge. An IAO charge is an atom's charge in our DFT code's intrinsic atomic orbitals. A distortion includes any shift of whole layers against each other, which so small a cell can exaggerate.", "the_site_in_the_clean_stack_in_HSE06": {"atoms": [{"atom": "N71", "bonds_angstrom": ["Ga 1.941", "Ga 1.950", "Ga 1.953", "Ga 1.971"], "bond_angles_degrees": [108.5, 108.6, 109.1, 110.0, 110.2, 110.4], "iao_charge": -0.85}], "distances_between_its_neighbours_angstrom": [3.16, 3.17, 3.17, 3.21, 3.22, 3.22]}, "band_edges_eV": {"HSE06": {"GaN": {"valence": 0.0, "conduction": 3.21}, "amorphous SiO₂": {"valence": -1.08, "conduction": 6.4}}, "HISS": {"GaN": {"valence": 0.0, "conduction": 4.06}, "amorphous SiO₂": {"valence": -1.3, "conduction": 7.24}}, "TASK": {"GaN": {"valence": 0.0, "conduction": 3.11}, "amorphous SiO₂": {"valence": -0.92, "conduction": 7.58}}, "r²SCAN": {"GaN": {"valence": 0.0, "conduction": 2.36}, "amorphous SiO₂": {"valence": -0.77, "conduction": 5.6}}, "G₀W₀ from HSE06, in the bulk crystal, on HSE06's scale, with no like correction to the defect's levels": {"known_error": "G₀W₀'s edges aren't shown to be better than the hybrids'. It has no vertex terms or vibrations, its gap of Si is 1.41 eV, or 26% over the 1.12 measured at room temperature, and a start from r²SCAN made seven crystals' gaps 6 to 15% narrower.", "GaN": {"valence": -0.8, "conduction": 3.11}}}, "lowest held charges as the Fermi level rises through the gap of GaN": {"HSE06": ["+3", "+1", "0", "−1"], "HISS": ["+3", "+1", "0", "−1"], "TASK": ["+1", "0", "−1"], "r²SCAN": ["+1", "0"]}, "charge_transition_levels": [{"charges": "+3/+2", "eV": {"HSE06": 0.36, "HISS": 0.74, "TASK": -0.07, "r²SCAN": -0.21}, "against GaN": {"in the gap": ["HSE06", "HISS"], "under the valence edge": ["TASK", "r²SCAN"]}, "in_HSE06": {"both_charges_can_be_the_lowest": false, "mass_weighted_distortion_angstrom_root_u": 4.1, "from the edges of GaN, eV": {"over_valence": 0.36, "under_conduction": 2.85}, "from the edges of amorphous SiO₂, eV": {"over_valence": 1.44, "under_conduction": 6.03}, "at the fixed atoms of charge +3": {"vertical_level_eV": 1.36, "relaxation_energy_eV": 1.0}, "at the fixed atoms of charge +2": {"vertical_level_eV": -0.47, "relaxation_energy_eV": 0.83}, "eV in a cell of twice the area": 0.42}}, {"charges": "+3/+1", "eV": {"HSE06": 0.35, "HISS": 0.74, "TASK": -0.11, "r²SCAN": -0.2}, "against GaN": {"in the gap": ["HSE06", "HISS"], "under the valence edge": ["TASK", "r²SCAN"]}, "in_HSE06": {"both_charges_can_be_the_lowest": true, "mass_weighted_distortion_angstrom_root_u": 7.8, "from the edges of GaN, eV": {"over_valence": 0.35, "under_conduction": 2.86}, "from the edges of amorphous SiO₂, eV": {"over_valence": 1.43, "under_conduction": 6.05}, "eV in a cell of twice the area": 0.39}}, {"charges": "+2/+1", "eV": {"HSE06": 0.34, "HISS": 0.73, "TASK": -0.16, "r²SCAN": -0.18}, "against GaN": {"in the gap": ["HSE06", "HISS"], "under the valence edge": ["TASK", "r²SCAN"]}, "in_HSE06": {"both_charges_can_be_the_lowest": false, "mass_weighted_distortion_angstrom_root_u": 3.8, "from the edges of GaN, eV": {"over_valence": 0.34, "under_conduction": 2.87}, "from the edges of amorphous SiO₂, eV": {"over_valence": 1.41, "under_conduction": 6.06}, "at the fixed atoms of charge +2": {"vertical_level_eV": 1.3, "relaxation_energy_eV": 0.96}, "at the fixed atoms of charge +1": {"vertical_level_eV": -0.43, "relaxation_energy_eV": 0.77}, "eV in a cell of twice the area": 0.36}}, {"charges": "+1/0", "eV": {"HSE06": 2.91, "HISS": 3.42, "TASK": 2.44, "r²SCAN": 2.24}, "against GaN": {"in the gap": ["HSE06", "HISS", "TASK", "r²SCAN"]}, "in_HSE06": {"both_charges_can_be_the_lowest": true, "mass_weighted_distortion_angstrom_root_u": 3.4, "from the edges of GaN, eV": {"over_valence": 2.91, "under_conduction": 0.3}, "from the edges of amorphous SiO₂, eV": {"over_valence": 3.99, "under_conduction": 3.48}, "at the fixed atoms of charge +1": {"vertical_level_eV": 3.62, "relaxation_energy_eV": 0.71}, "at the fixed atoms of charge 0": {"vertical_level_eV": 2.13, "relaxation_energy_eV": 0.78}, "eV in a cell of twice the area": 2.92}}, {"charges": "0/−1", "eV": {"HSE06": 3.06, "HISS": 3.55, "TASK": 2.58, "r²SCAN": 2.49}, "against GaN": {"in the gap": ["HSE06", "HISS", "TASK"], "over the conduction edge": ["r²SCAN"]}, "in_HSE06": {"both_charges_can_be_the_lowest": true, "mass_weighted_distortion_angstrom_root_u": 3.5, "from the edges of GaN, eV": {"over_valence": 3.06, "under_conduction": 0.15}, "from the edges of amorphous SiO₂, eV": {"over_valence": 4.14, "under_conduction": 3.33}, "at the fixed atoms of charge 0": {"vertical_level_eV": 3.85, "relaxation_energy_eV": 0.78}, "at the fixed atoms of charge −1": {"vertical_level_eV": 2.26, "relaxation_energy_eV": 0.8}, "eV in a cell of twice the area": 3.07}}], "U = E(q+1) + E(q−1) − 2E(q), in eV, by q": {"+2": {"HSE06": -0.03, "HISS": -0.02, "TASK": -0.09, "r²SCAN": 0.03}, "+1": {"HSE06": 2.58, "HISS": 2.7, "TASK": 2.59, "r²SCAN": 2.42}, "0": {"HSE06": 0.15, "HISS": 0.12, "TASK": 0.15, "r²SCAN": 0.24}}, "charge_states": [{"charge": "+3", "formation_energy_eV": {"HSE06": 0.46, "HISS": -0.29, "r²SCAN": 2.31}, "in_HSE06": {"net_spin_moment_mu_B": 0, "atoms": [{"atom": "Ga84", "bonds_angstrom": {"N72": 1.865, "N66": 1.868, "N99": 1.877}, "bond_angles_degrees": [116.1, 118.7, 120.6], "iao_charge": 0.88, "iao_charge_in_the_clean_stack": 0.85}, {"atom": "Ga87", "bonds_angstrom": {"N74": 1.864, "N73": 1.867, "N102": 1.871}, "bond_angles_degrees": [116.9, 118.8, 120.3], "iao_charge": 0.89, "iao_charge_in_the_clean_stack": 0.85}, {"atom": "Ga83", "bonds_angstrom": {"N68": 1.864, "N65": 1.87, "N98": 1.871}, "bond_angles_degrees": [116.8, 119.0, 120.1], "iao_charge": 0.89, "iao_charge_in_the_clean_stack": 0.86}, {"atom": "Ga56", "bonds_angstrom": {"N39": 1.869, "N38": 1.871, "N42": 1.875}, "bond_angles_degrees": [117.9, 120.6, 120.8], "iao_charge": 0.89, "iao_charge_in_the_clean_stack": 0.85}], "distances_across_the_defect_angstrom": {"Ga84–Ga83": 3.84, "Ga87–Ga83": 3.85, "Ga84–Ga87": 3.86, "Ga84–Ga56": 4.04, "Ga83–Ga56": 4.09, "Ga87–Ga56": 4.09}, "largest_move_of_a_host_atom_angstrom": {"within 5 Å": 0.61, "beyond": 0.16}, "localised_orbitals": [{"eV": 1.24, "spin": "both", "filling": 0.0, "share_on_the_near_atoms": 0.85, "largest_shares": {"Ga84": 0.17, "Ga83": 0.15, "Ga87": 0.15, "Ga56": 0.07}}, {"eV": 3.56, "spin": "both", "filling": 0.0, "share_on_the_near_atoms": 0.44, "largest_shares": {"Ga84": 0.13, "Ga87": 0.05, "Ga83": 0.04, "N73": 0.03}}, {"eV": 3.68, "spin": "both", "filling": 0.0, "share_on_the_near_atoms": 0.42, "largest_shares": {"Ga144": 0.11, "Ga83": 0.1, "Ga87": 0.06, "Ga56": 0.04}}], "included_correction_for_periodic_images_eV": 1.03, "near_atoms_angstrom": {"Ga84": [-1.59, 1.53, 0.83], "Ga83": [-0.53, -2.16, 0.84], "Ga87": [2.16, 0.6, 0.84], "Ga56": [-0.02, 0.02, -2.58], "N65": [-2.19, -2.28, -0.01], "N72": [-0.87, 3.04, 0.01], "N74": [2.2, 2.27, 0.02], "N66": [-3.07, 0.77, -0.02], "N68": [0.89, -3.04, 0.02], "N73": [3.09, -0.78, 0.0], "N38": [-0.44, -1.8, -2.6], "N99": [-1.3, 1.27, 2.66], "N42": [1.79, 0.5, -2.65], "N98": [-0.44, -1.79, 2.67], "N102": [1.78, 0.51, 2.67], "N39": [-1.36, 1.31, -2.73], "Ga116": [0.04, -0.02, 3.34]}}, "change of HSE06's formation energy in a cell of twice the area, eV": -0.1}, {"charge": "+2", "formation_energy_eV": {"HSE06": 0.82, "HISS": 0.45, "r²SCAN": 2.09}, "in_HSE06": {"net_spin_moment_mu_B": 1, "atoms": [{"atom": "Ga84", "bonds_angstrom": {"N72": 1.899, "N66": 1.904, "N99": 1.913}, "bond_angles_degrees": [111.8, 114.4, 116.2], "iao_charge": 0.75, "iao_charge_in_the_clean_stack": 0.85}, {"atom": "Ga87", "bonds_angstrom": {"N74": 1.893, "N73": 1.898, "N102": 1.9}, "bond_angles_degrees": [113.2, 115.2, 116.2], "iao_charge": 0.78, "iao_charge_in_the_clean_stack": 0.85}, {"atom": "Ga83", "bonds_angstrom": {"N68": 1.893, "N65": 1.9, "N98": 1.9}, "bond_angles_degrees": [113.1, 115.2, 116.6], "iao_charge": 0.78, "iao_charge_in_the_clean_stack": 0.86}, {"atom": "Ga56", "bonds_angstrom": {"N38": 1.877, "N39": 1.881, "N42": 1.882}, "bond_angles_degrees": [116.6, 118.6, 118.7], "iao_charge": 0.84, "iao_charge_in_the_clean_stack": 0.85}], "distances_across_the_defect_angstrom": {"Ga84–Ga83": 3.45, "Ga84–Ga87": 3.47, "Ga87–Ga83": 3.5, "Ga84–Ga56": 3.69, "Ga83–Ga56": 3.75, "Ga87–Ga56": 3.75}, "largest_move_of_a_host_atom_angstrom": {"within 5 Å": 0.41, "beyond": 0.11}, "hirshfeld_spins": {"Ga84": 0.17, "Ga87": 0.15, "Ga83": 0.15, "Ga56": 0.08}, "hyperfine_couplings_MHz": [{"atom": "Ga84", "isotope": "Ga-69", "isotropic": 108.6, "principal_values": [73.3, 73.5, 178.9]}, {"atom": "Ga87", "isotope": "Ga-69", "isotropic": 61.3, "principal_values": [32.0, 32.3, 119.7]}, {"atom": "Ga83", "isotope": "Ga-69", "isotropic": 53.5, "principal_values": [24.4, 24.8, 111.3]}, {"atom": "Ga56", "isotope": "Ga-69", "isotropic": -21.1, "principal_values": [-32.6, -32.5, 1.8]}], "localised_orbitals": [{"eV": -0.22, "spin": "up", "filling": 1.0, "share_on_the_near_atoms": 0.79, "largest_shares": {"Ga84": 0.15, "Ga87": 0.13, "Ga83": 0.12, "Ga56": 0.07}}, {"eV": 1.11, "spin": "down", "filling": 0.0, "share_on_the_near_atoms": 0.85, "largest_shares": {"Ga84": 0.16, "Ga87": 0.15, "Ga83": 0.14, "Ga56": 0.09}}, {"eV": 3.17, "spin": "up", "filling": 0.0, "share_on_the_near_atoms": 0.38, "largest_shares": {"Ga87": 0.1, "Ga83": 0.07, "Ga84": 0.03, "N74": 0.03}}, {"eV": 3.31, "spin": "up", "filling": 0.0, "share_on_the_near_atoms": 0.7, "largest_shares": {"Ga56": 0.19, "Ga83": 0.11, "Ga87": 0.07, "Ga84": 0.06}}], "included_correction_for_periodic_images_eV": 0.47, "near_atoms_angstrom": {"Ga84": [-1.42, 1.36, 0.75], "Ga83": [-0.49, -1.96, 0.77], "Ga87": [1.95, 0.55, 0.77], "Ga56": [-0.02, 0.02, -2.38], "N72": [-0.87, 3.03, 0.02], "N66": [-3.06, 0.77, -0.01], "N65": [-2.19, -2.28, -0.01], "N68": [0.88, -3.03, 0.03], "N74": [2.2, 2.27, 0.02], "N73": [3.07, -0.78, 0.0], "N38": [-0.44, -1.8, -2.59], "N99": [-1.29, 1.26, 2.66], "N42": [1.78, 0.5, -2.64], "N98": [-0.44, -1.78, 2.66], "N102": [1.78, 0.5, 2.66], "N39": [-1.35, 1.3, -2.71], "Ga116": [0.04, -0.03, 3.34]}}, "change of HSE06's formation energy in a cell of twice the area, eV": -0.05}, {"charge": "+1", "formation_energy_eV": {"HSE06": 1.16, "HISS": 1.18, "r²SCAN": 1.91}, "in_HSE06": {"net_spin_moment_mu_B": 0, "atoms": [{"atom": "Ga84", "bonds_angstrom": {"N72": 1.94, "N66": 1.947, "N99": 1.959}, "bond_angles_degrees": [106.9, 109.3, 110.8], "iao_charge": 0.65, "iao_charge_in_the_clean_stack": 0.85}, {"atom": "Ga87", "bonds_angstrom": {"N74": 1.93, "N73": 1.936, "N102": 1.94}, "bond_angles_degrees": [108.7, 110.5, 111.1], "iao_charge": 0.69, "iao_charge_in_the_clean_stack": 0.85}, {"atom": "Ga83", "bonds_angstrom": {"N68": 1.929, "N65": 1.937, "N98": 1.937}, "bond_angles_degrees": [108.8, 110.4, 111.9], "iao_charge": 0.69, "iao_charge_in_the_clean_stack": 0.86}, {"atom": "Ga56", "bonds_angstrom": {"N38": 1.897, "N42": 1.904, "N39": 1.907}, "bond_angles_degrees": [113.5, 114.8, 114.8], "iao_charge": 0.79, "iao_charge_in_the_clean_stack": 0.85}], "distances_across_the_defect_angstrom": {"Ga84–Ga83": 3.12, "Ga84–Ga87": 3.13, "Ga87–Ga83": 3.18, "Ga84–Ga56": 3.35, "Ga87–Ga56": 3.41, "Ga83–Ga56": 3.42}, "largest_move_of_a_host_atom_angstrom": {"within 5 Å": 0.2, "beyond": 0.05}, "localised_orbitals": [{"eV": -0.2, "spin": "both", "filling": 1.0, "share_on_the_near_atoms": 0.66, "largest_shares": {"Ga84": 0.11, "Ga87": 0.1, "Ga83": 0.09, "Ga56": 0.06}}, {"eV": 3.4, "spin": "both", "filling": 0.0, "share_on_the_near_atoms": 0.74, "largest_shares": {"Ga56": 0.27, "Ga83": 0.08, "Ga87": 0.07, "N39": 0.07}}, {"eV": 3.47, "spin": "both", "filling": 0.0, "share_on_the_near_atoms": 0.43, "largest_shares": {"Ga87": 0.11, "Ga83": 0.09, "Ga84": 0.04, "N74": 0.03}}, {"eV": 3.72, "spin": "both", "filling": 0.0, "share_on_the_near_atoms": 0.7, "largest_shares": {"Ga84": 0.22, "Ga83": 0.09, "Ga87": 0.09, "N68": 0.04}}], "included_correction_for_periodic_images_eV": 0.13, "near_atoms_angstrom": {"Ga84": [-1.28, 1.23, 0.69], "Ga87": [1.77, 0.5, 0.7], "Ga83": [-0.45, -1.78, 0.71], "Ga56": [-0.02, 0.02, -2.17], "N72": [-0.86, 3.01, 0.03], "N66": [-3.04, 0.77, 0.0], "N68": [0.87, -3.01, 0.03], "N73": [3.05, -0.76, 0.0], "N65": [-2.18, -2.27, 0.0], "N74": [2.2, 2.26, 0.03], "N38": [-0.44, -1.79, -2.58], "N99": [-1.29, 1.25, 2.64], "N42": [1.77, 0.5, -2.62], "N98": [-0.43, -1.77, 2.65], "N102": [1.77, 0.5, 2.64], "N39": [-1.34, 1.29, -2.68], "Ga116": [0.04, -0.03, 3.34]}}, "change of HSE06's formation energy in a cell of twice the area, eV": -0.03}, {"charge": "0", "formation_energy_eV": {"HSE06": 4.07, "HISS": 4.6, "r²SCAN": 4.16}, "in_HSE06": {"net_spin_moment_mu_B": 1, "atoms": [{"atom": "Ga84", "bonds_angstrom": {"N72": 1.949, "N66": 1.956, "N99": 2.028}, "bond_angles_degrees": [105.5, 106.8, 107.3], "iao_charge": 0.62, "iao_charge_in_the_clean_stack": 0.85}, {"atom": "Ga87", "bonds_angstrom": {"N73": 1.954, "N102": 1.961, "N74": 1.981}, "bond_angles_degrees": [105.0, 107.1, 111.9], "iao_charge": 0.63, "iao_charge_in_the_clean_stack": 0.85}, {"atom": "Ga83", "bonds_angstrom": {"N68": 1.945, "N98": 1.956, "N65": 1.989}, "bond_angles_degrees": [105.1, 108.5, 111.3], "iao_charge": 0.63, "iao_charge_in_the_clean_stack": 0.86}, {"atom": "Ga56", "bonds_angstrom": {"N39": 1.959, "N38": 1.96, "N42": 1.97}, "bond_angles_degrees": [104.9, 111.5, 111.8], "iao_charge": 0.6, "iao_charge_in_the_clean_stack": 0.85}], "distances_across_the_defect_angstrom": {"Ga87–Ga83": 2.96, "Ga84–Ga56": 3.0, "Ga84–Ga83": 3.07, "Ga84–Ga87": 3.07, "Ga87–Ga56": 3.3, "Ga83–Ga56": 3.31}, "largest_move_of_a_host_atom_angstrom": {"within 5 Å": 0.16, "beyond": 0.09}, "hirshfeld_spins": {"Ga56": 0.22, "Ga87": 0.12, "Ga83": 0.12, "Ga84": 0.07}, "hyperfine_couplings_MHz": [{"atom": "Ga56", "isotope": "Ga-69", "isotropic": 1343.2, "principal_values": [1286.2, 1290.2, 1453.1]}, {"atom": "Ga87", "isotope": "Ga-69", "isotropic": 636.1, "principal_values": [606.3, 607.0, 694.9]}, {"atom": "Ga83", "isotope": "Ga-69", "isotropic": 618.5, "principal_values": [588.0, 589.3, 678.1]}, {"atom": "Ga84", "isotope": "Ga-69", "isotropic": 86.0, "principal_values": [63.8, 72.7, 121.5]}], "localised_orbitals": [{"eV": 0.05, "spin": "down", "filling": 1.0, "share_on_the_near_atoms": 0.67, "largest_shares": {"Ga84": 0.11, "Ga87": 0.09, "Ga83": 0.09, "Ga56": 0.07}}, {"eV": 2.4, "spin": "up", "filling": 1.0, "share_on_the_near_atoms": 0.83, "largest_shares": {"Ga56": 0.2, "Ga87": 0.12, "Ga83": 0.12, "Ga84": 0.08}}, {"eV": 3.64, "spin": "down", "filling": 0.0, "share_on_the_near_atoms": 0.76, "largest_shares": {"Ga56": 0.18, "Ga87": 0.12, "Ga83": 0.11, "Ga84": 0.08}}, {"eV": 4.03, "spin": "up", "filling": 0.0, "share_on_the_near_atoms": 0.66, "largest_shares": {"Ga84": 0.19, "Ga56": 0.09, "Ga87": 0.07, "Ga83": 0.06}}, {"eV": 4.15, "spin": "down", "filling": 0.0, "share_on_the_near_atoms": 0.6, "largest_shares": {"Ga84": 0.15, "Ga56": 0.08, "Ga87": 0.07, "Ga83": 0.06}}], "included_correction_for_periodic_images_eV": 0.0, "near_atoms_angstrom": {"Ga84": [-1.24, 1.2, 0.55], "Ga87": [1.71, 0.4, 0.74], "Ga83": [-0.34, -1.73, 0.75], "Ga56": [-0.1, 0.1, -2.0], "N65": [-2.12, -2.24, 0.02], "N74": [2.17, 2.2, 0.05], "N99": [-1.26, 1.23, 2.58], "N38": [-0.44, -1.74, -2.57], "N72": [-0.87, 3.03, 0.01], "N66": [-3.06, 0.77, -0.02], "N42": [1.73, 0.5, -2.61], "N68": [0.9, -3.05, 0.04], "N73": [3.08, -0.79, 0.01], "N98": [-0.42, -1.81, 2.7], "N102": [1.8, 0.49, 2.7], "Ga116": [0.05, -0.04, 3.33], "N39": [-1.41, 1.34, -2.77]}}, "change of HSE06's formation energy in a cell of twice the area, eV": -0.02, "higher_forms_without_the_electronic_search": {"r²SCAN": [{"eV_higher": 0.06, "net_spin_moment_mu_B": 1}]}}, {"charge": "−1", "formation_energy_eV": {"HSE06": 7.14, "HISS": 8.15, "r²SCAN": 6.65}, "in_HSE06": {"net_spin_moment_mu_B": 0, "atoms": [{"atom": "Ga84", "bonds_angstrom": {"N72": 1.963, "N66": 1.971, "N99": 2.156, "Ga56": 2.681}, "bond_angles_degrees": [97.4, 98.1, 100.4, 101.6, 108.5, 147.7], "iao_charge": 0.55, "iao_charge_in_the_clean_stack": 0.85}, {"atom": "Ga87", "bonds_angstrom": {"N73": 1.978, "N102": 1.989, "N74": 2.06, "Ga83": 2.684}, "bond_angles_degrees": [97.3, 97.7, 101.2, 102.3, 112.3, 144.9], "iao_charge": 0.55, "iao_charge_in_the_clean_stack": 0.85}, {"atom": "Ga83", "bonds_angstrom": {"N68": 1.967, "N98": 1.982, "N65": 2.073, "Ga87": 2.684}, "bond_angles_degrees": [97.0, 97.8, 101.3, 103.5, 111.7, 144.2], "iao_charge": 0.55, "iao_charge_in_the_clean_stack": 0.86}, {"atom": "Ga56", "bonds_angstrom": {"N39": 1.996, "N38": 2.007, "N42": 2.021, "Ga84": 2.681}, "bond_angles_degrees": [84.9, 98.9, 109.6, 109.8, 125.2, 126.1], "iao_charge": 0.52, "iao_charge_in_the_clean_stack": 0.85}], "distances_across_the_defect_angstrom": {"Ga84–Ga56": 2.68, "Ga87–Ga83": 2.68, "Ga84–Ga87": 3.06, "Ga84–Ga83": 3.06, "Ga87–Ga56": 3.24, "Ga83–Ga56": 3.24}, "new_bonds_angstrom": {"Ga56–Ga84": 2.68, "Ga83–Ga87": 2.68}, "largest_move_of_a_host_atom_angstrom": {"within 5 Å": 0.34, "beyond": 0.12}, "localised_orbitals": [{"eV": 2.52, "spin": "both", "filling": 1.0, "share_on_the_near_atoms": 0.84, "largest_shares": {"Ga56": 0.15, "Ga87": 0.13, "Ga83": 0.13, "Ga84": 0.11}}, {"eV": 4.58, "spin": "both", "filling": 0.0, "share_on_the_near_atoms": 0.47, "largest_shares": {"Ga84": 0.11, "Ga56": 0.07, "Ga83": 0.05, "Ga87": 0.05}}, {"eV": 4.8, "spin": "both", "filling": 0.0, "share_on_the_near_atoms": 0.48, "largest_shares": {"Ga144": 0.08, "Ga84": 0.08, "Ga87": 0.07, "Ga83": 0.07}}], "included_correction_for_periodic_images_eV": 0.11, "near_atoms_angstrom": {"Ga84": [-1.22, 1.18, 0.36], "Ga83": [-0.2, -1.67, 0.77], "Ga87": [1.67, 0.26, 0.77], "Ga56": [-0.17, 0.17, -1.89], "N65": [-2.06, -2.21, 0.04], "N74": [2.15, 2.14, 0.07], "N99": [-1.24, 1.2, 2.51], "N38": [-0.43, -1.71, -2.55], "N42": [1.7, 0.49, -2.59], "N72": [-0.89, 3.08, -0.01], "N66": [-3.11, 0.79, -0.04], "N68": [0.94, -3.1, 0.04], "N73": [3.14, -0.82, 0.01], "Ga116": [0.07, -0.05, 3.3], "N98": [-0.41, -1.84, 2.74], "N102": [1.83, 0.48, 2.74], "N39": [-1.46, 1.39, -2.83]}}, "change of HSE06's formation energy in a cell of twice the area, eV": -0.02, "higher_forms_without_the_electronic_search": {"r²SCAN": [{"eV_higher": 0.13, "net_spin_moment_mu_B": 0, "new_bonds_angstrom": {"Ga56–Ga87": 2.71, "Ga83–Ga84": 2.65}}, {"eV_higher": 0.25, "net_spin_moment_mu_B": 0, "new_bonds_angstrom": {"Ga56–Ga83": 2.71, "Ga84–Ga87": 2.65}}]}}], "to_add_to_HSE06's_formation_energies_eV": {"with N from GaN that is in equilibrium with the element Ga": -1.12}, "charges_tried_and_not_held": {"HSE06": {"−2": "the charge or a change of bonds went elsewhere in the stack"}, "r²SCAN": {"−2": "the charge or a change of bonds went elsewhere in the stack", "−3": "the charge or a change of bonds went elsewhere in the stack", "−4": "the charge or a change of bonds went elsewhere in the stack"}}, "agreement_of_the_functionals": {"formation_energies_of_one_sign": "4 of 5"}, "run_times": ["r²SCAN relaxation in our DFT code, 29 runs (265 to 266 atoms): 59 to 1,153 s each on 16 vCPUs (AMD EPYC, AMD EPYC 9755, Intel Xeon, Intel Xeon 6975P-C, Intel Xeon Platinum 8488C).", "search of the defect's forms with the learned potential PET-MAD, 2 runs (265 atoms): 330 to 372 s each on 16 vCPUs (AMD EPYC).", "r²SCAN single point with a search for lower states in our DFT code, 6 runs (265 to 266 atoms): 181 to 432 s each on 16 vCPUs (AMD EPYC, Intel Xeon).", "r²SCAN rough single points on the proposed forms in our DFT code, 4 runs (265 atoms): 58 to 193 s each on 16 vCPUs (AMD EPYC, AMD EPYC 9R45, Intel Xeon 6975P-C).", "relaxations with a learned potential, and not DFT, 10 runs (265 atoms): 6 to 12 s each on one shared H100.", "HSE06 relaxation in our DFT code, 4 runs (265 to 266 atoms): 371 to 1,639 s each on 16 vCPUs (AMD EPYC, Intel Xeon).", "HSE06 single point with a search for lower states in our DFT code (266 atoms): 41 s on one H200.", "HSE06 relaxation in our DFT code, 3 runs (265 atoms): 562 to 993 s each on 32 vCPUs (AMD EPYC, Intel Xeon).", "HSE06 single point with a search for lower states in our DFT code, 13 runs (265 atoms): 686 to 1,967 s each on 32 vCPUs (AMD EPYC, Intel Xeon).", "HISS single point with a search for lower states in our DFT code, 5 runs (265 atoms): 726 to 1,328 s each on 32 vCPUs (AMD EPYC).", "HISS single point with a search for lower states in our DFT code (266 atoms): 93 s on one H200.", "TASK single point with a search for lower states in our DFT code, 6 runs (265 to 266 atoms): 142 to 1,153 s each on 16 vCPUs (AMD EPYC, Intel Xeon).", "HSE06 relaxation in our DFT code (532 atoms): 36 s on one H200.", "HSE06 relaxation in our DFT code, 5 runs (531 atoms): 37 to 80 s each on one H100."]}